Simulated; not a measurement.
{"formula": "Cu3TiSe4", "space_group": "P-43m", "property": "relaxed structure and formation energy", "method": {"name": "r²SCAN", "program": "dft", "known_error": "On compounds other than oxides and halides in our tests, it missed measured formation enthalpies by 0.06 eV per atom and volumes by 1.6% on average. Its competing phases and elements may have used one too. Put on one zero, their energies agreed within 0.13 meV per atom in nine of ten, but about one magnetic run in fifty ended in another state."}, "notes": ["A learned potential took the relaxation's first steps, and DFT finished it. No distortion of lower symmetry was looked for, except any that an order of spins or orbitals brings, so the crystal may be unstable against one.", "The hull is built from a list of measured and predicted phases of these elements, in the same method. Most of those were relaxed by a learned potential and then loosely by DFT, which in a few left the potential's cell as it was.", "In our tests the cohesive energies of 22 transition metals missed by 0.4 eV per atom on average, and a compound carries its elements' errors in proportion.", "The states at the Fermi level are averaged over about 0.1 eV.", "The formation energy is relative to fcc Cu, ω-Ti (lower in r²SCAN than its usual form) and trigonal Se.", "Our list of phases has no other structure of this formula, so none was compared."], "structure": {"cell": {"a": 5.629}, "sites": [["Cu", "3c", 0, 0.5, 0.5], ["Ti", "1b", 0.5, 0.5, 0.5], ["Se", "4e", 0.2525, 0.2525, 0.2525]], "relaxed_in": "r²SCAN", "before_relaxation": {"source": "a calculated one, made by putting other elements into a structure from the Materials Project or the Crystallography Open Database and relaxing it with the learned potential PET-OMat", "space_group": "P-43m", "cell": {"a": 5.69}, "sites": [["Cu", "3c", 0, 0.5, 0.5], ["Ti", "1b", 0.5, 0.5, 0.5], ["Se", "4e", 0.2538, 0.2538, 0.2538]]}}, "values": {"formation_energy_eV_per_atom": -0.641, "energy_above_hull_meV_per_atom": 0, "cohesive_energy_eV_per_atom": 3.95, "band_gap_eV": 0.0, "states_at_fermi_level_per_eV_per_atom": 1.1, "unenhanced_sommerfeld_coefficient_mJ_per_K2_per_mol_of_atoms": 2.59, "density_g_per_cm3": 5.16, "volume_Å3_per_atom": 22.3, "magnetic_order": "none", "dimensions_of_bonding": 3, "is_polar": false, "nearest_neighbours_Å": {"Ti–Se": 2.41, "Cu–Se": 2.43}, "neighbours": {"Cu": "4 Se at 2.43 Å and 2 Ti at 2.81 Å [CuSe₄ tetrahedron]", "Ti": "4 Se at 2.41 Å and 6 Cu at 2.81 Å [TiSe₄ tetrahedron]", "Se": "1 Ti at 2.41 Å and 3 Cu at 2.43 Å"}, "shortest_distances_of_other_pairs_Å": {"Cu–Cu": 3.98}, "lowest_mixture_of_other_formulas": [{"formula": "Cu2TiSe3", "space_group": "C2/m", "share_of_atoms": 0.75, "formation_energy_eV_per_atom": -0.763, "structure_is_by_analogy": true}, {"formula": "CuSe", "space_group": "P-3m1", "share_of_atoms": 0.25, "formation_energy_eV_per_atom": -0.203, "structure_is_from": "our own calculations"}], "energy_above_that_mixture_meV_per_atom": -17}, "notes_on_the_results": {"notes": ["Through its 4 Se, Cu shares edges with 2 Ti, and corners with 8 Cu (Cu–Se–Cu 110°). Through its 4 Se, Ti shares edges with 6 Cu.", "The relaxed crystal is itself among the listed phases, one from OQMD.", "Weak moments appear on a coarse mesh of k-points, but not on the finest."]}, "run_times": {"relaxation_and_ground_state": ["The learned potential PET-MAD, first guess at the structure, which DFT may not use (8 atoms): 13 s on 4 vCPUs (AMD EPYC).", "r²SCAN single point, 8 runs (8 atoms): from 13 s (54 k-points, spin-polarised) to 49 s (500 k-points, spin-polarised) on 4 vCPUs (AMD EPYC), summing to 3.2 min.", "r²SCAN single point, 3 runs (16 atoms, 128 k-points, spin-polarised, light settings): 28 to 36 s each on 16 vCPUs (AMD EPYC), summing to 96 s.", "r²SCAN relaxation (8 atoms, 256 k-points, spin-polarised, 2 steps): 11 s on 16 vCPUs (AMD EPYC).", "r²SCAN single point with band energies (8 atoms, 256 k-points, bands at 68 k-points): 20 s on 4 vCPUs (AMD EPYC).", "Together these used 43 vCPU-minutes."]}}